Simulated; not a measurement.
{"material": "VPd₃ on BP(001)", "family": "metallic compounds on III–V and II–VI semiconductors", "design": {"semiconductor": "BP", "face": "(001)", "contact": "VPd3"}, "name": "VPd₃ on BP(001)", "semiconductor": "BP", "semiconductor_face": "(001)", "contact": "VPd3", "contact_structure": "relaxed from COD 2311010", "contact_space_group": "I4/mmm", "spin": "none, so any magnetic order is left out", "terminating_element": null, "segregated_element": null, "method": "Periodic cells of alternating semiconductor and contact, each with two interfaces and its own orientation of the contact, which takes the strain. The learned potential PET-MAD chose each cell's endings and arrangement. Our DFT code then relaxed all but the semiconductor's middle in r²SCAN (PAW, 480 eV). A barrier joins r²SCAN's Fermi level to the bulk's HSE06 band edges through the electrostatic potential in that middle, with spin–orbit coupling in the valence edge. It and the interface energy are means of the cell's two interfaces. The interface energy is against the bulk semiconductor and the strained contact, whose strain energy is the learned potential's, at the chemical potentials given, which are in the middle of any range that is left free, and against the pure element for any added atoms. That with no reservoir has each cell at the potentials that favour it least, of those that the two crystals allow. A relaxation has settled once its forces are under 0.12 eV/Å and the next step promises under 0.03 eV, or once they are under 0.35 eV/Å and two steps have gained under 0.03 eV.", "check_against_measurements": {"summary": "This method failed its comparison with measurements on such contacts. Against 47 published barriers of cleanly laid contacts on III–V crystals, nearly all pure metals and two on an antimony-covered face, it was 0.30 eV off (root mean square), and 0.19 eV too low on average. The difference between two contacts on one crystal was 0.22 eV off, which is worse than the 0.17 eV of predicting none, though the difference between two semiconductors under one metal did beat that. These compounds, the ordered alloys and interface energies are unchecked. So these values are this method's, and aren't known to be a real contact's.", "properties": {}}, "notes": ["every interface is clean and at 0 K; the search lets the outer 3 to 4 Å of each crystal mix, which for a reactive metal can take up most or all of the contact, as that may be only 11 Å thick", "the search is short and can miss the lowest arrangement, and the barriers have no image lowering or band bending", "the k-mesh is shifted to leave out the zone's centre, so states at a band's very edge aren't sampled; a negative barrier means that the Fermi level lies in the band, and its size is rough", "VASP supplied the band edges' small steps from the k-mesh to the true extrema, and the spin–orbit shift"], "caution": "Some of these results are doubtful; see the notes after them.", "electron_barrier_eV": 1.35, "hole_barrier_eV": 0.6, "hse06_band_gap_eV": 1.95, "interface_energy_J_per_m2": 0.54, "interface_energy_with_no_reservoir_J_per_m2": 1.23, "values_are": "means over the cells", "cells_without_a_result": 0, "barrier_standard_error_eV": 0.14, "barrier_standard_error_is": "from the 0.14 eV by which such a contact's cells usually scatter", "chemical_potentials_against_the_elements_eV": {"B": -0.48, "P": -0.48, "V": -0.49, "Pd": -0.16}, "cells": [{"contact_face": "(001)", "contact_strains_percent": [-6.7, -6.7], "area_angstrom2": 51.3, "formula": "B45P52Pd42V12", "electron_barrier_eV": 1.35, "hole_barrier_eV": 0.6, "interface_energy_J_per_m2": 0.54, "rough_electron_barriers_at_the_semiconductors_upper_and_lower_faces_from_the_field_in_its_middle_eV": [1.42, 1.27], "k_mesh": [4, 4, 1], "largest_force_eV_per_angstrom": 0.096, "relaxation_settled": true, "thickest_mixed_layer_angstrom": 1.7, "contact_atoms": 54, "contact_atoms_over_3.6_angstrom_from_the_semiconductors": 32, "structure_from_the_learned_potential": {"lattice_angstrom": [[3.205, 6.409, 0.0], [-6.409, 3.205, 0.0], [1.87, 1.394, 38.026]], "species": ["V", "V", "V", "V", "Pd", "Pd", "Pd", "Pd", "Pd", "Pd", "Pd", "Pd", "Pd", "Pd", "Pd", "P", "P", "P", "P", "P", "P", "B", "B", "B", "B", "B", "P", "P", "P", "P", "P", "B", "B", "B", "B", "B", "P", "P", "P", "P", "P", "B", "B", "B", "B", "B", "P", "P", "P", "P", "P", "B", "B", "B", "B", "B", "P", "P", "P", "P", "P", "B", "B", "B", "B", "B", "P", "P", "P", "P", "P", "B", "B", "B", "B", "B", "P", "P", "P", "P", "P", "B", "B", "B", "B", "B", "P", "P", "P", "P", "P", "B", "B", "B", "B", "B", "P", "P", "P", "P", "P", "B", "B", "B", "B", "B", "P", "P", "P", "P", "P", "Pd", "Pd", "Pd", "Pd", "Pd", "Pd", "Pd", "P", "Pd", "Pd", "Pd", "Pd", "V", "V", "V", "V", "Pd", "Pd", "Pd", "Pd", "Pd", "Pd", "Pd", "Pd", "Pd", "Pd", "Pd", "Pd", "V", "V", "V", "V", "Pd", "Pd", "Pd", "Pd", "Pd", "Pd", "Pd", "Pd"], "cartesian_positions_angstrom": [[0.433, 2.098, -15.106], [-3.834, 3.991, -15.036], [-1.354, 7.448, -14.777], [1.222, 5.391, -14.792], [-1.906, 1.588, -14.601], [-1.604, 4.945, -14.522], [-3.756, 6.546, -14.199], [-6.15, 3.071, -13.869], [0.135, 3.531, -13.2], [-3.582, 2.678, -12.896], [-0.054, 6.367, -12.842], [-1.287, 1.578, -11.817], [2.095, 4.844, -11.823], [-4.77, 4.896, -11.876], [-1.924, 4.673, -11.81], [-1.973, 8.035, -11.554], [1.611, 3.246, -10.224], [1.651, 6.423, -10.205], [-1.594, 3.15, -10.207], [-1.631, 6.294, -10.221], [-4.814, 3.319, -10.196], [0.0, 6.399, -9.141], [-0.001, 3.244, -9.095], [-3.194, 3.168, -9.089], [-3.215, 6.382, -9.067], [0.011, 0.037, -9.05], [-0.0, 7.982, -7.954], [0.014, 4.827, -7.952], [-0.008, 1.635, -7.942], [-3.194, 8.013, -7.951], [-3.205, 4.782, -7.926], [-1.607, 1.615, -6.803], [1.623, 4.808, -6.806], [-1.585, 4.802, -6.815], [-1.602, 7.993, -6.806], [-4.818, 4.797, -6.804], [-4.802, 3.197, -5.683], [1.597, 3.202, -5.682], [1.6, 6.413, -5.671], [-1.603, 3.211, -5.668], [-1.608, 6.396, -5.682], [-0.007, 6.41, -4.532], [-3.211, 3.206, -4.527], [-3.21, 6.416, -4.534], [0.006, -0.002, -4.535], [0.0, 3.202, -4.531], [-3.205, 1.602, -3.399], [-3.205, 4.807, -3.399], [-3.205, 8.012, -3.399], [0.0, 1.602, -3.399], [0.0, 4.807, -3.399], [1.602, 4.807, -2.266], [-1.602, 1.602, -2.266], [-1.602, 4.807, -2.266], [-1.602, 8.012, -2.266], [-4.807, 4.807, -2.266], [1.602, 6.409, -1.133], [-1.602, 3.205, -1.133], [-1.602, 6.409, -1.133], [-4.807, 3.205, -1.133], [1.602, 3.205, -1.133], [-3.205, 6.409, 0.0], [0.0, 0.0, 0.0], [0.0, 3.205, 0.0], [0.0, 6.409, 0.0], [-3.205, 3.205, 0.0], [-3.205, 8.012, 1.133], [0.0, 1.602, 1.133], [0.0, 4.807, 1.133], [-3.205, 1.602, 1.133], [-3.205, 4.807, 1.133], [-1.602, 4.807, 2.266], [-1.602, 8.012, 2.266], [-4.807, 4.807, 2.266], [1.602, 4.807, 2.266], [-1.602, 1.602, 2.266], [-1.602, 6.409, 3.399], [-4.807, 3.205, 3.399], [1.602, 3.205, 3.399], [1.602, 6.409, 3.399], [-1.602, 3.205, 3.399], [-0.001, 3.212, 4.527], [-0.002, 6.403, 4.534], [-3.207, 3.217, 4.534], [-3.201, 6.407, 4.536], [-0.001, -0.018, 4.535], [-0.016, 4.805, 5.67], [-3.215, 1.609, 5.652], [-3.196, 4.807, 5.681], [-3.199, 7.997, 5.681], [-0.017, 1.602, 5.65], [1.59, 4.807, 6.782], [-1.606, 1.633, 6.774], [-4.824, 4.773, 6.785], [-1.589, 7.987, 6.821], [-1.6, 4.832, 6.836], [-4.828, 6.364, 7.891], [1.581, 6.449, 7.878], [-1.584, 3.227, 7.94], [-4.808, 3.166, 7.963], [-1.605, 6.422, 8.011], [3.137, 6.389, 9.015], [0.025, 3.185, 9.057], [-3.286, 6.407, 9.078], [0.049, 6.446, 9.113], [-3.162, 3.207, 9.101], [-3.705, 8.039, 10.144], [-0.032, 1.549, 10.159], [0.387, 4.779, 10.13], [-3.23, 4.818, 10.214], [-3.002, 1.624, 10.283], [-1.493, 5.738, 11.513], [-4.882, 4.56, 11.825], [-1.359, 1.327, 11.993], [-0.884, 8.227, 12.294], [0.405, 3.873, 12.359], [-3.57, 8.289, 12.476], [-2.299, 3.689, 12.966], [-3.302, 5.983, 13.125], [0.343, 6.092, 13.924], [-4.505, 4.014, 14.492], [-0.404, 2.441, 14.426], [-2.037, 7.69, 14.634], [2.687, 6.441, 14.771], [1.757, 3.758, 14.767], [-2.873, 2.049, 14.851], [-1.852, 5.141, 14.892], [-0.114, 4.17, 16.574], [-3.047, 6.301, 16.941], [-1.454, 1.486, 16.902], [-4.903, 2.577, 16.984], [-0.49, 6.702, 16.733], [-4.271, 8.577, 16.84], [-2.65, 3.763, 16.774], [-5.33, 5.138, 16.85], [-1.413, 5.074, 18.871], [-4.704, 7.132, 19.014], [-3.055, 2.324, 19.151], [-6.396, 3.498, 19.043], [-4.098, 4.547, 18.868], [-0.543, 2.793, 18.836], [-2.13, 7.553, 18.945], [0.738, 6.266, 19.02], [-1.784, 3.56, 21.18], [-5.696, 5.405, 20.895], [-0.914, 7.086, 21.093], [-3.357, 8.359, 21.22], [-3.125, 5.79, 20.754], [0.455, 4.835, 21.243], [-4.366, 3.296, 21.638], [-1.547, 0.98, 21.302]]}, "structure_relaxed_in_r2scan": {"lattice_angstrom": [[3.205, 6.409, 0.0], [-6.409, 3.205, 0.0], [1.899, 1.28, 38.057]], "species": ["V", "V", "V", "V", "Pd", "Pd", "Pd", "Pd", "Pd", "Pd", "Pd", "Pd", "Pd", "Pd", "Pd", "P", "P", "P", "P", "P", "P", "B", "B", "B", "B", "B", "P", "P", "P", "P", "P", "B", "B", "B", "B", "B", "P", "P", "P", "P", "P", "B", "B", "B", "B", "B", "P", "P", "P", "P", "P", "B", "B", "B", "B", "B", "P", "P", "P", "P", "P", "B", "B", "B", "B", "B", "P", "P", "P", "P", "P", "B", "B", "B", "B", "B", "P", "P", "P", "P", "P", "B", "B", "B", "B", "B", "P", "P", "P", "P", "P", "B", "B", "B", "B", "B", "P", "P", "P", "P", "P", "B", "B", "B", "B", "B", "P", "P", "P", "P", "P", "Pd", "Pd", "Pd", "Pd", "Pd", "Pd", "Pd", "P", "Pd", "Pd", "Pd", "Pd", "V", "V", "V", "V", "Pd", "Pd", "Pd", "Pd", "Pd", "Pd", "Pd", "Pd", "Pd", "Pd", "Pd", "Pd", "V", "V", "V", "V", "Pd", "Pd", "Pd", "Pd", "Pd", "Pd", "Pd", "Pd"], "cartesian_positions_angstrom": [[0.38, 2.15, -15.095], [-3.955, 4.135, -15.044], [-1.392, 7.429, -14.748], [1.196, 5.36, -14.687], [-1.92, 1.487, -14.634], [-1.649, 4.854, -14.48], [-3.722, 6.59, -14.132], [-6.166, 3.132, -13.791], [0.132, 3.511, -13.169], [-3.553, 2.758, -12.998], [-0.163, 6.411, -12.792], [-1.34, 1.559, -11.826], [2.053, 4.879, -11.847], [-4.759, 4.901, -11.865], [-1.891, 4.648, -11.767], [-1.942, 8.06, -11.643], [1.612, 3.262, -10.215], [1.639, 6.412, -10.186], [-1.592, 3.117, -10.171], [-1.627, 6.311, -10.225], [-4.812, 3.304, -10.2], [0.002, 6.399, -9.112], [0.012, 3.226, -9.081], [-3.202, 3.168, -9.077], [-3.211, 6.402, -9.076], [0.011, 0.026, -9.051], [-0.011, 7.989, -7.942], [-0.003, 4.811, -7.939], [0.011, 1.621, -7.929], [-3.192, 8.013, -7.938], [-3.203, 4.794, -7.942], [-1.606, 1.602, -6.809], [1.608, 4.813, -6.807], [-1.603, 4.804, -6.803], [-1.601, 8.0, -6.796], [-4.8, 4.806, -6.799], [-4.802, 3.201, -5.668], [1.605, 3.206, -5.671], [1.606, 6.411, -5.669], [-1.605, 3.202, -5.67], [-1.604, 6.404, -5.665], [0.001, 6.409, -4.534], [-3.204, 3.204, -4.531], [-3.205, 6.41, -4.531], [0.003, -0.001, -4.533], [-0.0, 3.205, -4.535], [-3.205, 1.602, -3.399], [-3.205, 4.807, -3.399], [-3.205, 8.012, -3.399], [0.0, 1.602, -3.399], [0.0, 4.807, -3.399], [1.602, 4.807, -2.266], [-1.602, 1.602, -2.266], [-1.602, 4.807, -2.266], [-1.602, 8.012, -2.266], [-4.807, 4.807, -2.266], [1.602, 6.409, -1.133], [-1.602, 3.205, -1.133], [-1.602, 6.409, -1.133], [-4.807, 3.205, -1.133], [1.602, 3.205, -1.133], [-3.205, 6.409, 0.0], [0.0, 0.0, 0.0], [0.0, 3.205, 0.0], [0.0, 6.409, 0.0], [-3.205, 3.205, 0.0], [-3.205, 8.012, 1.133], [0.0, 1.602, 1.133], [0.0, 4.807, 1.133], [-3.205, 1.602, 1.133], [-3.205, 4.807, 1.133], [-1.602, 4.807, 2.266], [-1.602, 8.012, 2.266], [-4.807, 4.807, 2.266], [1.602, 4.807, 2.266], [-1.602, 1.602, 2.266], [-1.602, 6.409, 3.399], [-4.807, 3.205, 3.399], [1.602, 3.205, 3.399], [1.602, 6.409, 3.399], [-1.602, 3.205, 3.399], [0.002, 3.211, 4.532], [-0.002, 6.417, 4.532], [-3.203, 3.211, 4.532], [-3.203, 6.407, 4.539], [0.0, -0.002, 4.53], [-0.007, 4.819, 5.666], [-3.207, 1.614, 5.664], [-3.198, 4.805, 5.676], [-3.199, 8.013, 5.672], [0.003, 1.603, 5.656], [1.594, 4.816, 6.783], [-1.598, 1.638, 6.775], [-4.805, 4.778, 6.796], [-1.592, 8.008, 6.82], [-1.6, 4.836, 6.828], [-4.815, 6.385, 7.88], [1.594, 6.456, 7.879], [-1.585, 3.23, 7.941], [-4.795, 3.178, 7.976], [-1.604, 6.436, 7.998], [3.156, 6.414, 9.038], [0.034, 3.2, 9.046], [-3.275, 6.434, 9.078], [0.05, 6.453, 9.104], [-3.153, 3.204, 9.121], [-3.676, 8.057, 10.156], [-0.005, 1.589, 10.163], [0.384, 4.789, 10.139], [-3.235, 4.838, 10.182], [-3.043, 1.614, 10.294], [-1.539, 5.671, 11.535], [-4.838, 4.618, 11.8], [-1.403, 1.338, 11.969], [-0.996, 8.196, 12.281], [0.353, 3.856, 12.359], [-3.658, 8.259, 12.521], [-2.371, 3.634, 12.961], [-3.214, 5.937, 13.269], [0.252, 6.108, 13.846], [-4.604, 3.976, 14.43], [-0.487, 2.49, 14.442], [-2.129, 7.716, 14.661], [2.559, 6.495, 14.731], [1.653, 3.736, 14.736], [-2.967, 2.027, 14.882], [-1.76, 5.044, 14.91], [0.017, 4.115, 16.71], [-3.166, 6.225, 16.876], [-1.576, 1.417, 17.011], [-4.771, 2.504, 17.053], [-0.576, 6.59, 16.676], [-4.152, 8.591, 16.758], [-2.556, 3.751, 16.769], [-5.451, 4.976, 16.742], [-1.392, 4.879, 18.946], [-4.624, 7.235, 19.021], [-3.036, 2.468, 19.288], [-6.4, 3.31, 19.113], [-4.15, 4.591, 18.726], [-0.469, 2.666, 18.84], [-2.002, 7.402, 18.945], [0.645, 6.338, 19.014], [-1.783, 3.554, 21.378], [-5.672, 5.39, 20.844], [-0.889, 7.102, 21.23], [-3.329, 8.298, 21.381], [-3.118, 5.742, 20.709], [0.453, 4.832, 21.204], [-4.382, 3.322, 21.776], [-1.487, 0.962, 21.398]]}}], "notes_on_the_results": {"notes": ["in cell 1 the two interfaces together are rich in the semiconductor's anions, as the search could choose among a face's endings and add atoms; a real contact with fewer to draw on could have another barrier", "in its cell the two crystals have mixed, so the interface isn't abrupt: the barrier there is that of the mixed layer found, and not of the contact's own crystal and face, and the interface energy includes the heat of that reaction, as far as this thin cell and short search let it go", "the search could add or remove atoms at the chemical potentials given, as if from a reservoir, and the interface energy includes what that gained; had the two crystals been their only source, with pure elements left over, the same cells would give 1.23 J/m², or less if those elements reacted in turn"]}, "run_times": ["structure search with the learned potential PET-MAD (151 atoms): 965 s on 16 vCPUs (AMD EPYC).", "r²SCAN relaxation in our DFT code (151 atoms): 148 s on 16 vCPUs (AMD EPYC).", "r²SCAN single point in our DFT code (151 atoms): 655 s on 16 vCPUs (AMD EPYC)."]}